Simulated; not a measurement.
{"formula": "Cs3Sm2DySe6", "space_group": "C2/m", "property": "band gap", "method": {"name": "HSE06, without phonons or spin–orbit coupling", "program": "our DFT code", "known_error": "In our tests on six semiconductors with 4f electrons in the core, HSE06's gap was narrower than the measured one, mostly an edge of absorption, by 0.35 eV on average and by up to 0.6."}, "notes": ["HSE06's band edges were sought on its k-mesh, at points where the ground state's bands lie at or near their edges, and where its own levels pointed to a narrower gap. So a place that symmetry doesn't fix is usually taken from those bands, and is only rough.", "Real 4f levels can lie within the gap, and absorb light below it.", "Coordinates of k are in the reciprocal axes of the conventional cell.", "The remaining notes are on the crystal's structure and ground state.", "Sm and Dy are calculated as trivalent, with their 4f electrons held in the core, so those moments and levels are left out. Their PAW files are pslibrary's, regenerated with an added f projector that was set by agreement with VASP.", "Sm's empty 4f level may really lie below the conduction band, and narrow the gap."], "structure": {"cell": {"a": 7.38, "b": 12.786, "c": 8.677, "beta": 106.47}, "sites": [["Cs", "2a", 0, 0, 0], ["Cs", "4g", 0, 0.3319, 0], ["Sm", "4h", 0, 0.1665, 0.5], ["Dy", "2d", 0, 0.5, 0.5], ["Se", "4i", 0.235, 0, 0.6895], ["Se", "8j", 0.2269, 0.3359, 0.6888]], "relaxed_in": "r²SCAN+rVV10", "starting_structure": "a calculated one from the Alexandria database"}, "values": {"band_gap_eV": 2.55, "gap_type": "indirect", "valence_top_at": "Γ", "conduction_bottom_at": "zone-boundary point k = (0.5, 0.5, −0.5)", "least_direct_gap_eV": 2.98, "least_direct_gap_at": "near k = (0.5, 0.39, −0.5)"}, "ground_state": {"method": "r²SCAN+rVV10", "program": "our DFT code", "energy_above_hull_meV_per_atom": 2, "band_gap_eV": 2.07, "magnetic_order_without_4f_moments": "none"}, "run_times": {"this_property": ["Our DFT code, HSE06 single point with band energies (12 atoms, 3×3×3 k-mesh, bands at 6 k-points): 3.7 min on 16 vCPUs (Intel Xeon)."]}}